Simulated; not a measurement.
{"formula": "Cs4I3Cl", "space_group": "Cmmm", "property": "effective masses", "method": {"name": "r²SCAN+rVV10 without spin–orbit coupling or phonons, as the bare bands' conductivity masses, averaged over each edge's carriers at 300 K", "program": "The DFT code and BoltzTraP2 26.3.1", "known_error": "We have no test on bands as narrow as its holes', whose masses depend strongly on the functional, and whose real carriers often hop as small polarons, while in our tests the electrons' masses of 12 semiconductors were 8% off HSE06's."}, "notes": ["A carrier's mass is the harmonic mean over directions.", "The distance to the next band is the least at one k-point, among the states within 0.1 eV of the edge.", "Spin–orbit coupling on its heavy atoms can change the masses markedly.", "Values are capped at 50 mₑ. A heavier mass is only rough, and the interpolation's noise can make it far too light.", "The remaining notes are on the crystal's structure and ground state.", "The gap of a halide in r²SCAN+rVV10 is typically 25 to 35% too narrow, by our tests.", "With spin–orbit coupling a gap in r²SCAN+rVV10 is usually too narrow, so it needn't be nearer the real one than the gap without."], "structure": {"cell": {"a": 10.609, "b": 14.991, "c": 5.297}, "sites": [["Cs", "4g", 0.2305, 0, 0], ["Cs", "4j", 0, 0.2388, 0.5], ["I", "2c", 0.5, 0, 0.5], ["I", "4e", 0.25, 0.25, 0], ["Cl", "2d", 0, 0, 0.5]], "relaxed_in": "r²SCAN+rVV10", "starting_structure": "a calculated one from the Alexandria database"}, "values": {"electron_mass_mₑ": 0.38, "electron_masses_by_direction_mₑ": {"along a": 0.37, "along b": 0.38, "along c": 0.38}, "electron_density_of_states_mass_mₑ": 0.37, "effective_density_of_conduction_states_at_300_K_per_cm3": 5.6e+18, "conduction_bottom_at": "Γ", "distance_to_the_next_conduction_band_eV": 0.2, "hole_mass_mₑ": 5.5, "hole_masses_by_direction_mₑ": {"along c": 2.0, "along a": 38, "along b": "over 50"}, "hole_density_of_states_mass_mₑ": 6.3, "effective_density_of_valence_states_at_300_K_per_cm3": 4e+20, "valence_top_at": "Γ", "distance_to_the_next_valence_band_eV": 0.01}, "ground_state": {"method": "r²SCAN+rVV10", "program": "dft", "energy_above_hull_meV_per_atom": 57, "magnetic_order": "none"}, "notes_on_the_results": {"notes": ["Holes, whose edge lies at Γ: 1.99 mₑ along c, 38.2 along a and 51 along b, with a harmonic mean of 5.47. Their density-of-states mass, with all bands and valleys, is 6.34 mₑ. At the edge's own wavevector, the next band lies 0.07 eV lower. Among the states within 0.1 eV of the edge, that vertical distance falls to about 0.01 eV."]}, "run_times": {"this_property": ["r²SCAN+rVV10 single point with band energies (8 atoms, 32 k-points, bands at 27 k-points): 22 s on 4 vCPUs (Intel Xeon).", "r²SCAN+rVV10 single point with band energies, 5 runs (8 atoms, 32 k-points): from 8 s (bands at 41 k-points) to 33 s (bands at 320 k-points) on 16 vCPUs, summing to 79 s.", "BoltzTraP2, band interpolation and Boltzmann transport (8 atoms, 8 bands, 338 irreducible k-points): 10 s on 4 vCPUs (AMD EPYC).", "Together these used 23 vCPU-minutes."]}}